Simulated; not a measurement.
{"formula": "BaCa2Pt2", "space_group": "I4/mmm", "property": "Bader charges", "method": {"name": "r²SCAN, with Bader's analysis of the density", "program": "our DFT code", "known_error": "In our tests on over 100 crystals, our DFT code's and VASP's mean charges of an element differed by 0.01 e in the median, and by about 0.3 e at most, in perchlorates, where our DFT code's match a calculation with all the electrons."}, "notes": ["A Bader charge is not an oxidation state: in a salt it's usually smaller, and in an alloy it also counts how the atoms share the space.", "Our own script averages the atoms' charges, and gives any maximum of the density on a bond between two like atoms of a non-metal or metalloid to those atoms.", "Electrons between the atoms, as in an electride, count as an atom's unless the density has a maximum there.", "The values leave out spin–orbit coupling."], "values": {"mean_charges_e": {"Ba": 1.22, "Ca": 1.25, "Pt": -1.86}, "mean_basin_volumes_Å3": {"Ba": 29.7, "Ca": 15.2, "Pt": 39.7}}, "structure": {"cell": {"a": 4.705, "c": 12.598}, "sites": [["Ba", "2a", 0, 0, 0], ["Ca", "4d", 0, 0.5, 0.25], ["Pt", "4e", 0, 0, 0.3939]], "relaxed_in": "r²SCAN", "starting_structure": "a calculated one from the Open Quantum Materials Database"}, "ground_state": {"method": "r²SCAN", "program": "our DFT code", "energy_above_hull_meV_per_atom": 63, "magnetic_order": "none"}, "run_times": {"this_property": ["Our DFT code, r²SCAN single point with Bader charges (5 atoms, 800 k-points): 34 s on 4 vCPUs (Intel Xeon)."]}}